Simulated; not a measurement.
{"formula": "PdGeS3", "space_group": "C2/m", "property": "point defect", "of": {"defect": "interstitial Ge"}, "method": {"name": "DD-RSH-CAM supercell at one k-point, with the atoms held where r²SCAN+rVV10 left them after a search in PBEsol, and corrected for its size", "program": "VASP 6.6.1, with our DFT code for the band gap and the permittivities, and pydefect 0.10.1 for the correction", "known_error": "This sort of defect wasn't checked systematically, but donors' levels deeper than 0.1 eV were 0.4 eV from measured ones on average, and anion vacancies' 0.2 eV."}, "notes": ["Charges from +4 to 0 were calculated, in a supercell of 50 atoms whose images lie 9.9 Å apart. There, at one mean-value k-point, away from Γ, VASP relaxed 34 defect structures with PBEsol, and then, with r²SCAN+rVV10, the best at each charge that the defect held. A relaxation stops, often at its first step in the second functional, once it is predicted to gain under 4 meV more in the first or 8 meV in the second, and that gain is counted. One that runs out of steps may have up to 50 meV left. The size correction (after Kumagai and Oba) uses a static permittivity of 5.9 to 11.2 by axis.", "VASP then ran DD-RSH-CAM on three of the defect's structures and on the perfect cell, with the atoms held. Those are the states that were stable in r²SCAN or might become so, and the hybrid hasn't tested any other charge. The valence-band top is the perfect cell's highest level, moved by r²SCAN's step from its k-point to the true top, and the gap of 2.7 eV is DD-RSH-CAM's by our DFT code. DD-RSH-CAM's share of exact exchange falls from 100% at short range to 14% at long range, which is the inverse of the crystal's electronic permittivity, and is half way between at 0.4 Å. Where a band edge is made of d levels whose shell isn't full, DD-RSH-CAM's gap can be far too wide: by 1 to 3 eV in the monoxides from MnO to NiO (Liu et al., 2020, J. Phys.: Condens. Matter 32, 015502). In our tests it is 0.7 eV too wide in TiO₂, whose shell is empty, and in LiCoO₂, whose cobalt has no moment, it is 6.5 eV where HSE06 gives 4.2.", "Each charge's spin was chosen in PBEsol, at a k-point that splits degenerate levels, so a higher one may be the true one. Only its likeliest places were calculated, so a lower one may have been missed. Only the nearest neighbours are listed, so longer bonds may be left out.", "The remaining notes are on the crystal's structure and ground state.", "The gap in r²SCAN+rVV10 is typically 20 to 30% too narrow, by our tests."], "caution": "Some of these results are doubtful; see the notes after them.", "structure": {"cell": {"a": 14.185, "b": 3.462, "c": 9.102, "beta": 106.76}, "sites": [["Pd", "4i", 0.1137, 0, 0.4724], ["Ge", "4i", 0.4145, 0, 0.1917], ["S", "4i", 0.1289, 0, 0.9679], ["S", "4i", 0.3227, 0, 0.3543], ["S", "4i", 0.4221, 0, 0.7073]], "relaxed_in": "r²SCAN+rVV10", "starting_structure": "a calculated one from the Materials Project"}, "values": {"host_band_gap_eV": 2.73, "stable_charges": [2, 1, 0], "further_charges_may_be_stable": true, "transition_levels": [{"charges": "+2/+1", "above_valence_band_eV": 1.25, "below_conduction_band_eV": 1.49}, {"charges": "+1/0", "above_valence_band_eV": 1.29, "below_conduction_band_eV": 1.44}]}, "ground_state": {"method": "r²SCAN+rVV10", "program": "our DFT code", "energy_above_hull_meV_per_atom": 0, "magnetic_order": "none"}, "notes_on_the_results": {"notes": ["As the Fermi level rises through the gap, the defect's charge goes from +2 to +1, then 0. (+2/+1) lies 1.25 eV above the valence-band top and 1.49 eV below the conduction-band bottom. (+1/0) lies 1.29 eV above the valence-band top and 1.44 eV below the conduction-band bottom. No negative state was found to be stable in the gap.", "Counting from the valence-band top, the study from r²SCAN+rVV10's energies, in HSE06's gap of 2.2 eV, has (+2/+1) at 0.64 eV; (+1/0) at 1.07 eV. That puts (+2/+1) 1.58 eV and (+1/0) 1.16 eV below HSE06's conduction-band bottom.", "At a charge of +2, it has 6 S at 2.62 to 2.72 Å. At a charge of +1, with one unpaired electron and 69% of the atoms' spin on two Pd and one Ge, it has 2 S at 2.35 Å and 2 Pd at 2.37 to 2.61 Å, and one Pd atom has moved 1.9 Å away from it. At a charge of 0, it has 4 S at 2.46 to 2.84 Å and 2 Pd at 2.49 to 2.70 Å, and one Pd atom has moved 2.1 Å away from it.", "No run was made at a negative charge, since the search stops where PBEsol shows no level of the defect's own for more electrons, so such a state isn't ruled out. At charges of +4, +2 and 0, nine of the structures began with this Ge exchanged with a nearby Pd, or in a further void, between cations. Low-lying results were relaxed at neighbouring charges too. The promising ones were relaxed with r²SCAN+rVV10 too, and were to count only where they lay over 0.05 eV below the best other structure. In VASP's runs with r²SCAN+rVV10, those led to a lower structure than the rest of the search did, by 1.08 eV at +1 and 1.59 eV at 0. At +1 and 0 this Ge has taken the place of one Pd, and lies 0.55 to 0.61 Å from that site. So the defect is there really Ge on Pd's site, with an interstitial Pd 2.37 to 2.49 Å away. At +1 that Pd has 4 S at 2.29 to 2.75 Å and 1 Ge at 2.37 Å. No barrier between the forms was calculated, so a higher one may persist, with other levels. Not every stable charge has that form, and a level between two forms holds only in equilibrium, since the atoms have to change places. Once this Ge has the site of one Pd, and that atom lies about 3.8 Å away or more, the two are taken as separate defects, and aren't counted here. Those may together cost less.", "The charge +1 is stable by only 0.02 eV, which is within this method's error, so it may not be stable at all."]}, "run_times": {"this_property": ["Our DFT code, r²SCAN DFPT permittivity and Born charges with their ground state (10 atoms, 81 k-points, 192-point k-mesh for the density and further k-points of its own for the field's response): 35 s on 16 vCPUs (AMD EPYC).", "Our DFT code, RPA@r²SCAN dielectric matrix at one q-point with its ground state (10 atoms, 3 k-points, 893 empty bands, 150 eV screening cutoff): 16 s on 16 vCPUs (AMD EPYC).", "Our DFT code, DD-RSH-CAM single point (10 atoms, 81 k-points): 1.8 min on 16 vCPUs (AMD EPYC).", "Our DFT code, DD-RSH-CAM's screened stand-in single point with band energies (10 atoms, 81 k-points, bands at 5 k-points): 2.1 min on 16 vCPUs (AMD EPYC).", "Our DFT code, r²SCAN single point, 2 runs (10 atoms): 12 s (60 k-points) and 22 s (225 k-points) on 4 vCPUs (AMD EPYC).", "Our DFT code, r²SCAN single point with band energies (10 atoms, 60 k-points, bands at 104 k-points): 7 s on 16 vCPUs (AMD EPYC).", "Our DFT code, r²SCAN single point with band energies, 3 runs (10 atoms): from 9 s (96 k-points, bands at 4 k-points) to 12 s (60 k-points, bands at 52 k-points) on 4 vCPUs (AMD EPYC), summing to 33 s.", "Our DFT code, HSE06 single point with band energies (10 atoms, 81 k-points, bands at 5 k-points): 1.8 min on 16 vCPUs (AMD EPYC).", "Our DFT code, r²SCAN DFPT Γ-point phonons, permittivity and Born charges with their ground state (10 atoms, 81 k-points, 192-point k-mesh for the density and further k-points of its own for the field's response): 65 s on 16 vCPUs (AMD EPYC).", "pydefect, finite-size charge corrections, 37 runs: 2 to 4 s each on 4 vCPUs, summing to 1.7 min.", "Its runs, timed or not, include those on the perfect crystal, and the semilocal search for the defect's structures."]}}